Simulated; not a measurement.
{"formula": "Ba2Ir3", "space_group": "Cmce", "property": "electric field gradients and quadrupole couplings", "method": {"name": "r²SCAN", "program": "dft", "known_error": "These runs use's own PAW data, which differ from the ground state's."}, "notes": ["The gradients are for atoms at rest. Vzz is the tensor's principal value of largest size. A coupling is the size of eQVzz/h, for the isotope's tabulated quadrupole moment Q (Stone, IAEA, INDC(NDS)-0833, 2021). A site's number counts its element's sites in the structure's order.", "Spin–orbit coupling is left out, which can move the gradients at and beside Ir. In our tests it moved some heavy elements' by next to nothing, and Bi's in Bi₂Se₃ by over half."], "caution": "Some of these results are doubtful; see the notes after them.", "values": {"sites": {"Ba": {"Vzz_1e21_V_per_m2": -13.6, "asymmetry": 0.35, "isotope": "137Ba", "quadrupole_coupling_size_MHz": 77.4, "highest_NQR_line_MHz": 39.5}, "Ir1": {"Vzz_1e21_V_per_m2": 24.8, "asymmetry": 0.75, "Vzz_axis": "at 89° to its shortest bond (to Ir)", "isotope": "191Ir", "quadrupole_coupling_size_MHz": 489, "highest_NQR_line_MHz": 267}, "Ir2": {"Vzz_1e21_V_per_m2": 14.7, "asymmetry": 0.89, "Vzz_axis": "along b", "isotope": "191Ir", "quadrupole_coupling_size_MHz": 291, "highest_NQR_line_MHz": 163}}}, "structure": {"cell": {"a": 5.182, "b": 11.478, "c": 8.369}, "sites": [["Ba", "8f", 0, 0.156, 0.4086], ["Ir", "4a", 0, 0, 0], ["Ir", "8e", 0.25, 0.4227, 0.25]], "relaxed_in": "r²SCAN", "starting_structure": "a calculated one from the Alexandria database"}, "ground_state": {"method": "r²SCAN", "program": "dft", "energy_above_hull_meV_per_atom": 93, "magnetic_order": "none"}, "notes_on_the_results": {"notes": ["By Löwdin's projections in the DFT code, Ir1's d orbitals hold 7.99 electrons, and dxy + dx²−y² − (dxz + dyz)/2 − dz² is −0.22, with z along the axis of Vzz; Ir2's d orbitals hold 7.98 electrons, and dxy + dx²−y² − (dxz + dyz)/2 − dz² is −0.15, with z along the axis of Vzz. These counts move charge from anions to cations, so they compare only between sites with like neighbours, and to about 0.03 electron. A positive imbalance makes Vzz more positive, but uneven p orbitals, which aren't counted, often outweigh it.", "The gradient at Ir1 and Ir2 is less sure than the known error says.", "At Ba, a coarser mesh of k-points may change the gradient by up to a quarter, or by 0.04 × 10²¹ V/m² where it is small.", "Where the asymmetry is near 1, Vzz's sign and axis say little.", "The remaining notes are on the crystal's structure and ground state.", "Learned potentials relaxed some other structures of this formula and put them higher, and DFT didn't calculate them, so one may still be lower."]}, "run_times": {"this_property": ["r²SCAN single point with electric field gradients (10 atoms, 1,728 k-points): 2.7 min on 4 vCPUs (Intel Xeon).", "r²SCAN single point with electric field gradients on a coarser k-mesh as a check (10 atoms, 800 k-points): 56 s on 4 vCPUs (Intel Xeon).", "r²SCAN single point (10 atoms, 400 k-points): 35 s on 4 vCPUs (AMD EPYC).", "Together these used 17 vCPU-minutes."]}}